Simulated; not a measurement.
{"formula": "SrCaAl2", "space_group": "Amm2", "property": "electric field gradients and quadrupole couplings", "method": {"name": "r²SCAN", "program": "dft", "known_error": "In our tests on 74 crystals, 83 quadrupole couplings of various elements lay typically 10% from the measured ones, and within 25% four times in five, though small ones can be far off."}, "notes": ["The gradients are for atoms at rest. Vzz is the tensor's principal value of largest size. A coupling is the size of eQVzz/h, for the isotope's tabulated quadrupole moment Q (Stone, IAEA, INDC(NDS)-0833, 2021). A site's number counts its element's sites in the structure's order."], "caution": "Some of these results are doubtful; see the notes after them.", "values": {"sites": {"Sr": {"Vzz_1e21_V_per_m2": -1.49, "asymmetry": 0.44, "isotope": "87Sr", "quadrupole_coupling_size_MHz": 11.0, "highest_NQR_line_MHz": 1.8}, "Ca": {"Vzz_1e21_V_per_m2": -0.07, "asymmetry": 0.72, "isotope": "43Ca", "quadrupole_coupling_size_MHz": 0.073, "highest_NQR_line_MHz": 0.015}, "Al1": {"Vzz_1e21_V_per_m2": -1.55, "asymmetry": 0.92, "Vzz_axis": "along a", "isotope": "27Al", "quadrupole_coupling_size_MHz": 5.49, "highest_NQR_line_MHz": 1.47}, "Al2": {"Vzz_1e21_V_per_m2": -1.65, "asymmetry": 0.08, "Vzz_axis": "along a", "isotope": "27Al", "quadrupole_coupling_size_MHz": 5.86, "highest_NQR_line_MHz": 1.75}}}, "structure": {"cell": {"a": 4.482, "b": 4.708, "c": 11.891}, "sites": [["Sr", "2a", 0, 0, 0], ["Ca", "2b", 0.5, 0, 0.284], ["Al", "2a", 0, 0, 0.7083], ["Al", "2b", 0.5, 0, 0.591]], "relaxed_in": "r²SCAN", "starting_structure": "a calculated one from the Alexandria database"}, "ground_state": {"method": "r²SCAN", "program": "dft", "energy_above_hull_meV_per_atom": 54, "magnetic_order": "none"}, "notes_on_the_results": {"notes": ["By Löwdin's projections, Al1's p orbital along the axis of Vzz holds 0.80 electrons, and the two across it 0.87 each on average; Al2's p orbital along the axis of Vzz holds 0.79 electrons, and the two across it 0.87 each on average. These counts move charge from anions to cations, so they compare only between sites with like neighbours, and to about 0.03 electron. In our tests an imbalance of under 0.2 electron followed the gradient poorly.", "At Sr and Ca, a coarser mesh of k-points may change the gradient by up to a quarter, or by 0.04 × 10²¹ V/m² where it is small.", "Where the asymmetry is near 1, Vzz's sign and axis say little."]}, "run_times": {"this_property": ["r²SCAN single point with electric field gradients, 2 runs (4 atoms): 12 s (3,240 k-points) and 27 s (8,208 k-points) on 16 vCPUs (AMD EPYC).", "r²SCAN single point (4 atoms, 1,760 k-points): 33 s on 4 vCPUs (AMD EPYC).", "Together these used 13 vCPU-minutes."]}}